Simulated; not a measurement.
{"formula": "SrPtAsO6", "space_group": "P312", "property": "orbital make-up of the electronic states", "method": {"name": "r²SCAN, with Löwdin's projections of the states", "program": "our DFT code", "known_error": "In our tests on 61 crystals, our DFT code and VASP agreed within 0.05 eV on a centre and 1 point on a share nine times in ten, but another choice of orbitals often changes a share by 10 to 60% of itself, and typically moves a centre by 0.1 eV, or by 0.3 for an early metal's d and 0.7 for a metal's p."}, "notes": ["Our DFT code projects the states on free atoms' orbitals, made orthogonal by Löwdin's method, and our own script averages over energy, so counts and shares are approximate.", "A shell's centre is the mean energy of the middle 80% of its filled states, over all its element's atoms, and its marks are the means around their 10% and 90% points. Its count includes its share of the bonds, so a formally empty shell has one too.", "What a shell has below the lowest energy that is counted, as in the 2s bands of N, O and F, is left out, so its count can be short.", "Energies are from the Fermi level, and states are counted down to −12 eV, or −17 for As 4s. A shell may have gaps between its marks, so its centre is a mean and needn't be a level. Weight in a distant band can pull a mark far out, and the centre too.", "Densities of states are of both spins, and are converged to about 5%, except beside narrow peaks and in dips. Those at the Fermi level are averaged over about 0.1 eV, so beside a steep edge they take in its tail.", "The rest of the states lies in shells that aren't named, such as most elements' outer s, or in no orbital, as between the atoms. Most metals' empty p shells aren't projected on, so their neighbours' counts and shares take in part of that weight.", "The empty d shell of Sr is projected on for the shares, and not for the counts.", "The d shell of Sr is wide enough to take in part of the neighbours' states, so its weight at the Fermi level can be too high.", "These states are calculated without spin–orbit coupling, which would split Pt 5d.", "The remaining notes are on the crystal's structure and ground state.", "Without a U, r²SCAN can turn an insulating oxide or halide with moments into a metal.", "r²SCAN can give a metal moments that are too large, or that the real one lacks, and can choose the wrong order."], "caution": "The crystal's structure or ground state is in some doubt; see the notes after the results.", "structure": {"cell": {"a": 5.062, "c": 5.417}, "sites": [["Sr", "1a", 0, 0, 0], ["Pt", "1d", "1/3", "2/3", 0.5], ["As", "1f", "2/3", "1/3", 0.5], ["O", "6l", 0.3835, 0.0199, 0.3067]], "relaxed_in": "r²SCAN", "starting_structure": "a calculated one from the Alexandria database"}, "values": {"filled_shells": {"Pt 5d": {"electrons_per_atom": 7.4, "centre_eV": -4.24, "lower_mark_eV": -6.9, "upper_mark_eV": -0.4}, "As 4s": {"electrons_per_atom": 0.7, "centre_eV": -9.53, "lower_mark_eV": -10.0, "upper_mark_eV": -5.7}, "As 4p": {"electrons_per_atom": 1.1, "centre_eV": -5.83, "lower_mark_eV": -7.2, "upper_mark_eV": -3.0}, "O 2p": {"electrons_per_atom": 4.9, "centre_eV": -3.26, "lower_mark_eV": -6.7, "upper_mark_eV": -1.0}}, "states_at_the_fermi_level_per_eV_per_atom": 0.35, "mean_states_per_eV_per_atom_in_ranges_from_the_fermi_level": {"−1.5 to 0 eV": 0.49, "−0.3 to 0 eV": 0.54, "0 to 0.3 eV": 0.35, "0 to 1.5 eV": 0.075}, "shares_at_the_fermi_level_percent": {"O 2p": 63, "Pt 5d": 33, "Sr 4d": 1, "As 4p": 1, "the rest": 2}, "states_at_the_fermi_level_per_eV_per_atom_of_its_element": {"Sr 4d": 0.024, "Pt 5d": 1.05, "As 4s": 0.008, "As 4p": 0.02, "O 2p": 0.33}}, "ground_state": {"method": "r²SCAN", "program": "our DFT code", "energy_above_hull_meV_per_atom": 61, "magnetic_order": "ferromagnetic", "kind_of_order_is_decided_in_this_method": false}, "notes_on_the_results": {"notes": ["Within 1.5 eV of the Fermi level the density of states, per eV and atom and averaged over about 0.1 eV, is highest (0.90) at the lower end of that range. Within 1.5 eV of the Fermi level it is lowest (0.000) at the upper end of that range.", "The remaining notes are on the crystal's structure and ground state.", "The magnetic order is undecided, since the lowest states are too close to rank with confidence.", "The Pt ions lie on a symmetry axis and, by a rough count from the net moment, may have their d level partly filled. Uniform strains that split it led to no clearly lower state, but no run started from a Jahn–Teller distortion that alternates from ion to ion. So r²SCAN could have missed a gap that needs such a distortion, or an order of the orbitals or charges."]}, "run_times": {"this_property": ["Our DFT code, r²SCAN single point with density of states, 2 runs (9 atoms, 448 k-points, 2,700-point k-mesh for the density of states, spin-polarised): 40 to 42 s each on 16 vCPUs (AMD EPYC).", "Of these, the runs added for the analysis of the shells (methods run: r²SCAN) used 11 vCPU-minutes.", "Of these, the runs added for the analysis of the Fermi level (methods run: r²SCAN) used 11 vCPU-minutes.", "A calculation may also rest on runs that weren't added for it."]}}